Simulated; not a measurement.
{"formula": "NaAlTa(PO4)3", "space_group": "R3c", "property": "Bader charges", "method": {"name": "r²SCAN, with Bader's analysis of the density", "program": "our DFT code", "known_error": "In our tests on over 100 crystals, our DFT code's and VASP's mean charges of an element differed by 0.01 e in the median, and by about 0.3 e at most, in perchlorates, where our DFT code's match a calculation with all the electrons."}, "notes": ["Sites are numbered by element in the order of the structure's list, and are given only where an element's atoms differ by 0.05 e or more.", "A Bader charge is not an oxidation state: in a salt it's usually smaller, and in an alloy it also counts how the atoms share the space.", "Our own script averages the atoms' charges, and gives any maximum of the density on a bond between two like atoms of a non-metal or metalloid to those atoms.", "The values leave out spin–orbit coupling.", "The remaining notes are on the crystal's structure and ground state.", "In a wide-gap oxide of Ti, V, Nb, Ta, Mo or W, the gap in r²SCAN is typically 0 to 15% below the measured edge of absorption, by our tests."], "values": {"mean_charges_e": {"Na": 0.91, "Al": 2.64, "Ta": 3.16, "P": 3.92, "O": -1.54}, "charges_of_unlike_sites_e": {"O1": -1.48, "O2": -1.61, "O3": -1.46, "O4": -1.61}, "mean_basin_volumes_Å3": {"Na": 9.5, "Al": 3.2, "Ta": 8.8, "P": 2.8, "O": 16.2}}, "structure": {"cell": {"a": 8.501, "c": 21.796}, "sites": [["Na", "6a", 0, 0, -0.0003], ["Al", "6a", 0, 0, 0.1395], ["Ta", "6a", 0, 0, 0.3519], ["P", "18b", 0.0147, 0.2933, 0.2423], ["O", "18b", 0.0214, 0.1955, 0.9062], ["O", "18b", 0.0289, 0.1983, 0.1863], ["O", "18b", 0.1556, 0.471, 0.9678], ["O", "18b", 0.1788, 0.4788, 0.2501]], "relaxed_in": "r²SCAN", "starting_structure": "a calculated one from the Materials Project"}, "ground_state": {"method": "r²SCAN", "program": "our DFT code", "energy_above_hull_meV_per_atom": 0, "magnetic_order": "none"}, "run_times": {"this_property": ["Our DFT code, r²SCAN single point with Bader charges (36 atoms, 108 k-points): 40 s on 16 vCPUs (Intel Xeon)."]}}